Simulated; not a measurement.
{"formula": "La2Fe2O7", "space_group": "Fd-3m", "property": "Bader charges", "method": {"name": "r²SCAN+U (U = 2.5 eV on Fe), with Bader's analysis of the density", "program": "our DFT code", "known_error": "In our tests on over 100 crystals, our DFT code's and VASP's mean charges of an element differed by 0.01 e in the median, and by about 0.3 e at most, in perchlorates, where our DFT code's match a calculation with all the electrons."}, "notes": ["Sites are numbered by element in the order of the structure's list, and are given only where an element's atoms differ by 0.05 e or more.", "A Bader charge is not an oxidation state: in a salt it's usually smaller, and in an alloy it also counts how the atoms share the space.", "Our own script averages the atoms' charges, and gives any maximum of the density on a bond between two like atoms of a non-metal or metalloid to those atoms.", "Electrons between the atoms, as in an electride, count as an atom's unless the density has a maximum there.", "The remaining notes are on the crystal's structure and ground state.", "r²SCAN+U can choose the wrong magnetic order, or give one to a crystal that really has none."], "caution": "The crystal's structure or ground state is in some doubt; see the notes after the results.", "values": {"mean_charges_e": {"La": 2.15, "Fe": 1.98, "O": -1.18}, "charges_of_unlike_sites_e": {"O1": -1.35, "O2": -1.15}, "mean_basin_volumes_Å3": {"La": 17.4, "Fe": 7.4, "O": 12.9}}, "structure": {"origin_choice": 2, "cell": {"a": 10.389}, "sites": [["La", "16c", 0, 0, 0], ["Fe", "16d", 0.5, 0.5, 0.5], ["O", "8a", 0.125, 0.125, 0.125], ["O", "48f", 0.4265, 0.125, 0.125]], "relaxed_in": "r²SCAN+U (U = 2.5 eV on Fe)", "starting_structure": "a guess, made by putting other elements into another crystal's structure, and relaxing or resizing it with learned potentials"}, "ground_state": {"method": "r²SCAN+U", "program": "our DFT code", "energy_above_hull_meV_per_atom": 135, "magnetic_order": "ferromagnetic"}, "notes_on_the_results": {"notes": ["The remaining notes are on the crystal's structure and ground state.", "The Fe ions lie on a symmetry axis and, by a rough count from the net moment, may have their d level partly filled, and no run started from a Jahn–Teller distortion that alternates from ion to ion. So r²SCAN+U could have missed a gap that needs such a distortion, or an order of the orbitals or charges.", "The crystal comes out as a metal with its U, which suits insulators: a U favours moments, and an order of charges or orbitals that would open a gap can be missed."]}, "run_times": {"this_property": ["Our DFT code, r²SCAN+U single point with Bader charges (22 atoms, 8×8×8 k-mesh, spin-polarised): 35 s on 16 vCPUs (AMD EPYC)."]}}